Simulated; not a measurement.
{"formula": "MgZn2Te3", "space_group": "Cc", "property": "point defect", "of": {"defect": "Mg on Zn's site", "site": ["Zn", "4a", 0.0005, 0.2537, 0.4993]}, "method": {"name": "r²SCAN+rVV10 supercell at one k-point, searched from several starting structures in PBEsol, corrected for its size, and set against HSE06's band edges", "program": "VASP 6.6.1, with our DFT code for the band edges and the permittivity, and pydefect 0.10.1 for the correction", "known_error": "This sort of defect wasn't checked systematically, but donors' levels deeper than 0.1 eV were 0.4 eV from measured ones on average, and anion vacancies' 0.6 eV; formation energies were 0.5 eV off for Schottky and Frenkel pairs, nearly all in halides, and a like calculation of neutral oxygen vacancies was 0.8 eV off."}, "notes": ["Charges from +2 to −2 were calculated, in a supercell of 48 atoms whose images lie 11.6 Å apart. There, at one mean-value k-point, away from Γ, VASP relaxed 16 defect structures with PBEsol, and then, with r²SCAN+rVV10, the best at each charge that the defect held. A relaxation stops, often at its first step in the second functional, once it is predicted to gain under 4 meV more in the first or 8 meV in the second, and that gain is counted. One that runs out of steps may have up to 50 meV left. The size correction (after Kumagai and Oba) uses a static permittivity of 9.2 to 9.3 by axis. Of two sites it is on the one that is lowest at a charge of 0, by 0.02 eV in PBEsol. Its other charges were started only there, and on another site its levels may differ.", "An electron that might trap itself beside it wasn't sought. Only the nearest neighbours are listed, so longer bonds may be left out. HSE06 often makes so wide a gap too narrow, by a few tenths of an eV or, in the widest, by over 2 eV, so levels may lie further from one edge or both than is given, and one just inside the true gap may be missed. The edges' error also passes into the formation energies of charged states, and of those with a shallow or localised carrier.", "The remaining notes are on the crystal's structure and ground state.", "The gap in r²SCAN+rVV10 is typically 20 to 30% too narrow, by our tests.", "With spin–orbit coupling a gap in r²SCAN+rVV10 is usually too narrow, so it needn't be nearer the real one than the gap without."], "structure": {"cell": {"a": 7.594, "b": 13.187, "c": 7.57, "beta": 109.24}, "sites": [["Mg", "4a", 0, 0.0854, 0], ["Zn", "4a", 0.0005, 0.2537, 0.4993], ["Zn", "4a", 0.0011, 0.417, -0.0005], ["Te", "4a", 0.3681, 0.4094, 0.1139], ["Te", "4a", 0.3702, 0.2424, 0.6284], ["Te", "4a", 0.3875, 0.082, 0.1295]], "relaxed_in": "r²SCAN+rVV10", "starting_structure": "a calculated one from the Alexandria database"}, "values": {"host_band_gap_eV": 2.59, "stable_charges": [0], "transition_levels": [], "formation_energy_with_fermi_level_at_valence_band_top_eV": {"0": 0.05}, "formation_energy_with_fermi_level_in_mid_gap_eV": 0.05, "growth_for_these_energies": {"favours_the_defect": "most", "chemical_potentials_from_elements_at_0_K_eV": {"Mg": -0.99, "Zn": 0.0}, "in_equilibrium_with": ["the phases into which the crystal would decompose, in its place", "solid MgTe from the Materials Project", "solid ZnTe from the Materials Project"]}}, "ground_state": {"method": "r²SCAN+rVV10", "program": "our DFT code", "energy_above_hull_meV_per_atom": 15, "magnetic_order": "none"}, "notes_on_the_results": {"notes": ["Aligned by the mean electrostatic potential, HSE06's valence-band top lies 0.27 eV below r²SCAN+rVV10's, and its conduction-band bottom 0.15 eV above r²SCAN+rVV10's, whose gap is 2.17 eV with the supercell's settings. These values leave out spin–orbit coupling, which narrows the ground state's gap by 0.25 eV. Unless it is said below, a deep level stays put while those edges move, so its depth changes by that edge's shift.", "The defect is neutral at every Fermi level, with no level in the gap.", "At a charge of 0, it has 4 Te at 2.77 Å, where Zn had 4 Te at 2.65 Å.", "These energies put the crystal 15 meV per atom above its competing phases of other formulas, which is within the functional's error, so it is taken as level with them, which narrows the chemical potentials' range or fixes them."]}, "run_times": {"this_property": ["Our DFT code, r²SCAN single point, 2 runs (12 atoms): 14 s (3×3×3 k-mesh) and 23 s (5×5×5 k-mesh) on 4 vCPUs.", "Our DFT code, r²SCAN single point with band energies, 3 runs (12 atoms): from 13 s (3×3×3 k-mesh, bands at 5 k-points) to 76 s (4×4×4 k-mesh, bands at 4 k-points) on 4 vCPUs, summing to 1.9 min.", "Our DFT code, HSE06 single point with band energies (12 atoms, 3×3×3 k-mesh, bands at 3 k-points): 2.2 min on 16 vCPUs (AMD EPYC).", "Our DFT code, r²SCAN DFPT Γ-point phonons, permittivity and Born charges with their ground state (12 atoms, 36 k-points, 6×6×6 k-mesh for the density and further k-points of its own for the field's response): 9 s on one H100 GPU.", "pydefect, finite-size charge corrections, 12 runs: 2 to 3 s each on 4 vCPUs (AMD EPYC), summing to 25 s.", "Its runs, timed or not, include those on the perfect crystal, and any on an element, but not those behind its hull of competing phases."]}}